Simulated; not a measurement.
{"formula": "Ag4Br2Cl5", "space_group": "P-1", "property": "magnetic ground state among collinear orders", "method": {"name": "r²SCAN+rVV10", "program": "dft", "known_error": "On oxides and halides that come out as metals without a U in our tests, it told rightly whether a magnet has a net moment or is an antiferromagnet in 25 of 44, and gave moments to 32 of 38 that have no magnetic order. Its competing phases and elements may have used any of our builds. Put on one zero, their energies agreed within 0.13 meV per atom in nine of ten, but about one magnetic run in fifty ended in another state."}, "caution": "Some of these results are doubtful; see the notes after them.", "structure": {"cell": {"a": 6.512, "b": 6.953, "c": 7.039, "alpha": 77.38, "beta": 70.16, "gamma": 69.54}, "sites": [["Ag", "2i", 0.2467, 0.6035, 0.2616], ["Ag", "2i", 0.3646, 0.0526, 0.7831], ["Br", "2i", 0.247, 0.9087, 0.4394], ["Cl", "1a", 0, 0, 0], ["Cl", "2i", 0.1848, 0.3908, 0.6453], ["Cl", "2i", 0.4367, 0.2784, 0.0697]], "relaxed_in": "r²SCAN+rVV10", "starting_structure": "a calculated one from the Alexandria database"}, "values": {"magnetic_order": "none", "kind_of_order_is_decided_in_this_method": true, "net_moment_μB_per_formula_unit": 0.0}, "ground_state": {"method": "r²SCAN+rVV10", "program": "dft", "energy_above_hull_meV_per_atom": 63}, "notes_on_the_results": {"notes": ["No lower state came from starting with parallel or opposed spins.", "By the formula's charges, there are holes on its Ag or its anions, which r²SCAN+rVV10 may spread too far. So the real crystal may have moments or a gap, as most other salts with such holes do in our calculations."]}}